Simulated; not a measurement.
{"formula": "LuCd", "space_group": "Pm-3m", "property": "surface energy and work function", "of": {"face": "(1 1 0)", "termination": "LuCd, with LuCd at 2.58 Å beneath it as cut"}, "method": {"name": "r²SCAN on a slab", "program": "dft", "known_error": "In our r²SCAN tests, work functions were 0.2 eV too low on average and up to 0.7 (37 faces of 16 crystals), and five elements' mean surface energies within 21% of measurement; compounds' are untested."}, "notes": ["The surface stress is rough: in our test on one face of a metal, it went from 0.8 to 1.9 N/m with the mesh and the thickness.", "The cut breaks 21.3 Lu–Cd (3.15 Å), 10.7 Cd–Cd (3.64 Å) and 10.7 Lu–Lu (3.64 Å) bonds per nm², for the two new faces together.", "The slab is bare and stoichiometric. A learned potential (PET-OMat) chose its cut and starting positions, from which r²SCAN relaxed it. A reconstruction may have been missed, and no other thickness was tried."], "values": {"surface_energy_J_per_m2": 1.17, "work_function_eV": 3.89, "tensile_surface_stress_averaged_over_directions_N_per_m": 1.0, "outer_atoms_move_out_from_slab_middle_A": {"Lu": -0.01, "Cd": 0.02}}, "structure": {"cell": {"a": 3.643}, "sites": [["Lu", "1a", 0, 0, 0], ["Cd", "1b", 0.5, 0.5, 0.5]], "relaxed_in": "r²SCAN", "starting_structure": "a calculated one from the Materials Project", "slab": {"atoms": 12, "thickness_A": 15.5, "surface_cell": {"a": 3.64, "b": 5.15, "gamma": 90.0}}}, "ground_state": {"method": "r²SCAN", "program": "dft", "energy_above_hull_meV_per_atom": 0, "magnetic_order": "none"}, "run_times": {"this_property": ["The learned potential PET-OMat, first guess at the structure, which DFT may not use (2 atoms): 7 s on 4 vCPUs (Intel Xeon).", "The learned potential PET-OMat, screening and relaxations of candidate slabs, 3 runs (at most 112 atoms): from 30 s (1 face) to 39 s (7 faces) on 16 vCPUs (AMD EPYC), summing to 1.7 min.", "r²SCAN relaxation in a fixed cell, 3 runs (cell with vacuum): from 13 s (14 atoms, 49 k-points, 4 steps) to 66 s (28 atoms, 35 k-points, 6 steps) on 16 vCPUs (AMD EPYC), summing to 95 s.", "r²SCAN relaxation in a fixed cell (8 atoms, 100 k-points, cell with vacuum, 4 steps): 24 s on 4 vCPUs (AMD EPYC).", "r²SCAN single point, 2 runs (cell with vacuum): 16 s (12 atoms, 165 k-points) and 64 s (28 atoms, 77 k-points) on 16 vCPUs (AMD EPYC).", "r²SCAN single point, 6 runs: from 12 s (2 atoms, 4,050 k-points) to 84 s (4 atoms, 2,387 k-points) on 4 vCPUs (AMD EPYC), summing to 3.9 min.", "Together these used 91 vCPU-minutes.", "These runs were for 4 cuts of its faces together."]}}